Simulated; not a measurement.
{"formula": "CuRhSe2", "space_group": "R-3m", "property": "effective masses", "method": {"name": "r²SCAN without spin–orbit coupling or phonons, as the bare bands' conductivity masses, averaged over each edge's carriers at 300 K", "program": "The DFT code and BoltzTraP2 26.3.1", "known_error": "We have no test on the edges of a gap that may lie between d levels, whose masses depend strongly on the functional."}, "notes": ["A carrier's mass is the harmonic mean over directions.", "The distance to the next band is the least at one k-point, among the states within 0.1 eV of the edge.", "Coordinates of k are in the reciprocal axes of the conventional cell.", "The remaining notes are on the crystal's structure and ground state.", "r²SCAN puts Cu's and Ag's filled d levels too high, so such a compound's gap is typically 0.6 to 1.1 eV too narrow, and can close."], "caution": "Some of these results are doubtful; see the notes after them.", "structure": {"cell": {"a": 3.723, "c": 21.084}, "sites": [["Cu", "3a", 0, 0, 0], ["Rh", "3b", 0, 0, 0.5], ["Se", "6c", 0, 0, 0.107]], "relaxed_in": "r²SCAN", "starting_structure": "a calculated one from the Alexandria database"}, "values": {"electron_mass_mₑ": 0.3, "electron_masses_by_direction_mₑ": {"in the ab plane": 0.32, "along c": 0.26}, "electron_density_of_states_mass_mₑ": 0.98, "effective_density_of_conduction_states_at_300_K_per_cm3": 2.4e+19, "conduction_bottom_at": "near k = (0, 0.31, 0.89)", "distance_to_the_next_conduction_band_eV": 2.04, "hole_mass_mₑ": 1.1, "hole_masses_by_direction_mₑ": {"in the ab plane": 1.6, "along c": 0.71}, "hole_density_of_states_mass_mₑ": 3.8, "effective_density_of_valence_states_at_300_K_per_cm3": 1.8e+20, "valence_top_at": "near k = (0.12, 0, 1.27)", "distance_to_the_next_valence_band_eV": 0.0}, "ground_state": {"method": "r²SCAN", "program": "dft", "energy_above_hull_meV_per_atom": 119, "magnetic_order": "none"}, "notes_on_the_results": {"notes": ["HSE06 puts the valence top at zone-boundary point k = (0, 0, 1.5), so the holes' masses may differ from these.", "The gap of these bands, 0.40 eV, is well under HSE06's with spin–orbit coupling, 0.78, but HSE06 can overstate the gaps of such compounds, so either may be the nearer."]}, "run_times": {"this_property": ["r²SCAN single point with band energies, 7 runs (4 atoms, 338 k-points): from 9 s (bands at 80 k-points) to 16 s (bands at 320 k-points) on 4 vCPUs, summing to 87 s.", "BoltzTraP2, band interpolation and Boltzmann transport (4 atoms, 3 bands, 650 irreducible k-points): 49 s on 4 vCPUs (AMD EPYC).", "Together these used 9.1 vCPU-minutes."]}}